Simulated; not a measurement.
{"formula": "PrNpO2I2", "space_group": "P4mm", "property": "electric field gradients and quadrupole couplings", "method": {"name": "r²SCAN+rVV10", "program": "our DFT code", "known_error": "In our tests on 74 crystals, none a known magnet or with a U, 83 quadrupole couplings lay typically 10% from the measured ones, but small ones can be far off, and in four salts with nearly degenerate d orbitals Fe's Mössbauer splittings were mostly 1.6 to 3 times too large."}, "notes": ["The gradients are for atoms at rest. Vzz is the tensor's principal value of largest size. A coupling is the size of eQVzz/h, for the isotope's tabulated quadrupole moment Q (Stone, IAEA, INDC(NDS)-0833, 2021). A site's number counts its element's sites in the structure's order.", "Spin–orbit coupling is left out, which can move the gradients at and beside Np and I. In our tests it moved some heavy elements' by next to nothing, and Bi's in Bi₂Se₃ by over half.", "Any hyperfine field from the 4f moments of Pr is left out.", "The remaining notes are on the crystal's structure and ground state.", "Pr is calculated as trivalent, with its 4f electrons held in the core, so their moment and levels are left out. Its PAW file is pslibrary's, regenerated with an added f projector that was set by agreement with VASP.", "Pr's filled 4f level can really lie above the anions' bands, and narrow the gap greatly.", "A partly filled 5f shell has several states in r²SCAN, and a calculation can end in one that is up to 0.1 eV per atom above the lowest, with another gap and another ranking of the magnetic orders.", "The ground state's moments on neptunium are the spins alone, without the orbital moments that spin–orbit coupling brings. The real moments on neptunium, and their order, may be quite different, or they may vanish.", "r²SCAN puts the filled 5f levels of neptunium too high and the empty ones too low, so the real gap may be much wider than r²SCAN's, as it was by 1.5 to 2 eV in our tests of three dioxides.", "r²SCAN+rVV10 can choose the wrong magnetic order, or give one to a crystal that really has none."], "values": {"sites": {"Pr": {"Vzz_1e21_V_per_m2": null}, "Np": {"Vzz_1e21_V_per_m2": null}, "O": {"Vzz_1e21_V_per_m2": 0.87, "asymmetry": 0.11, "isotope": "17O", "quadrupole_coupling_size_MHz": 0.536, "highest_NQR_line_MHz": 0.16}, "I1": {"Vzz_1e21_V_per_m2": -4.0, "asymmetry": 0.58, "Vzz_axis": "along c", "isotope": "127I", "quadrupole_coupling_size_MHz": 66.6, "highest_NQR_line_MHz": 18.9}, "I2": {"Vzz_1e21_V_per_m2": -4.27, "asymmetry": 0.13, "Vzz_axis": "along c", "isotope": "127I", "quadrupole_coupling_size_MHz": 71.0, "highest_NQR_line_MHz": 21.2}}}, "structure": {"cell": {"a": 4.07, "c": 9.168}, "sites": [["Pr", "1a", 0, 0, 0], ["Np", "1b", 0.5, 0.5, 0.2616], ["O", "2c", 0.5, 0, 0.1313], ["I", "1a", 0, 0, 0.4579], ["I", "1b", 0.5, 0.5, 0.7957]], "relaxed_in": "r²SCAN+rVV10", "starting_structure": "a calculated one from the Open Quantum Materials Database"}, "ground_state": {"method": "r²SCAN+rVV10", "program": "our DFT code", "energy_above_hull_meV_per_atom": 28, "magnetic_order_without_4f_moments": "antiferromagnetic"}, "notes_on_the_results": {"notes": ["In 10²¹ V/m², Vzz comes out as +10.1 (asymmetry 0.12) at Pr. That isn't given as a value, since the 4f electrons are frozen as a round shell, which leaves out their own gradient.", "In 10²¹ V/m², Vzz comes out as +30.2 (asymmetry 0.10) at Np. That isn't given as a value, since the f shell may be partly filled, and this calculation can't be relied on for which of its orbitals are filled.", "By Löwdin's projections, I1's p orbital along the axis of Vzz holds 1.79 electrons, and the two across it 1.74 each on average; I2's p orbital along the axis of Vzz holds 1.81 electrons, and the two across it 1.78 each on average. These counts move charge from anions to cations, so they compare only between sites with like neighbours, and to about 0.03 electron. In our tests an imbalance of under 0.2 electron followed the gradient poorly.", "The gradients are those of the magnetic state, whose order, uneven filling of the orbitals or slight distortion can give a site a gradient or an asymmetry that the structure's symmetry forbids. Where it makes a site's atoms differ, the largest is given. Vzz runs from +0.30 to +0.87 at O. An NQR line leaves out the hyperfine field of that order, which would split it."]}, "run_times": {"this_property": ["Our DFT code, r²SCAN+rVV10 single point with electric field gradients (12 atoms, 147 k-points, spin-polarised): 17 s on 16 vCPUs (AMD EPYC).", "Our DFT code, r²SCAN+rVV10 single point (12 atoms, 147 k-points, spin-polarised): 28 s on 16 vCPUs (AMD EPYC).", "Together these used 12 vCPU-minutes."]}}